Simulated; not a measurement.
{"formula": "Zr3Cr8Al", "space_group": "P1", "property": "magnetic ground state among collinear orders", "method": {"name": "r²SCAN", "program": "dft", "known_error": "On metals of V to Ni other than oxides and halides in our tests, it told rightly whether a magnet has a net moment or is an antiferromagnet in 82 of 96, made strong magnets' net moments 14% too large on average, and gave moments to 13 of 22 that have no magnetic order. Its competing phases and elements may have used any of our builds. Put on one zero, their energies agreed within 0.13 meV per atom in nine of ten, but about one magnetic run in fifty ended in another state."}, "notes": ["The moments are spins alone, and a site's is that within a sphere whose radius is about 0.4 of its atom's shortest bond.", "A label such as Zr1 counts that element's sites, in the structure's order.", "r²SCAN puts the magnetic metals Cr, Fe and Co too low in energy beside many of their compounds, so one that has been made can seem unstable, most of all where that element is among its competing phases.", "Plain r²SCAN's moments in the antiferromagnetic metals that we tested were about right where the measured ones are large, but 1 to 2 μB too high where those are about 2 μB or less. Plain r²SCAN also gives moments, small or large, to many metals that have no magnetic order.", "r²SCAN's large moments on Cr made several metals' volumes over 5% too large in our tests."], "caution": "Some of these results are doubtful; see the notes after them.", "values": {"magnetic_order": "antiferromagnetic", "kind_of_order_is_decided_in_this_method": true, "net_moment_μB_per_formula_unit": 0.0, "site_moments_μB": {"Zr1": [0.07, -0.07], "Zr2": [0.2, -0.2], "Zr3": [0.12, -0.12], "Cr3": [2.71, -2.71], "Cr4": [2.7, -2.7], "Cr5": [2.8, -2.8], "Cr6": [2.71, -2.71], "Cr8": [2.78, -2.78], "Cr2": [2.64, -2.64], "Cr1": [2.61, -2.61], "Cr7": [2.62, -2.62]}, "list_of_orders": [{"order": "the ground state's order (spins opposed in 5/6 of the Cr–Cr pairs at 2.51 Å, 5/6 at 2.56 Å, 2/3 at 2.62 Å and 2/3 at 2.67 Å)", "energy_meV_per_magnetic_atom": -315}, {"order": "spins opposed in 5/6 of the Cr–Cr pairs at 2.51 Å, 5/6 at 2.56 Å, all at 2.62 Å and half at 2.67 Å", "energy_meV_per_magnetic_atom": -282}, {"order": "spins opposed in 2/3 of the Cr–Cr pairs at 2.51 Å, 2/3 at 2.56 Å, 2/3 at 2.62 Å and 2/3 at 2.67 Å", "energy_meV_per_magnetic_atom": -281}, {"order": "spins opposed in 5/6 of the Cr–Cr pairs at 2.51 Å, 5/6 at 2.56 Å, all at 2.62 Å and none at 2.67 Å", "energy_meV_per_magnetic_atom": -226}, {"order": "spins opposed in none of the Cr–Cr pairs at 2.51 Å, half at 2.56 Å, none at 2.62 Å and half at 2.67 Å", "energy_meV_per_magnetic_atom": 0}]}, "structure": {"cell": {"a": 5.192, "b": 5.242, "c": 8.29, "alpha": 90.41, "beta": 90.01, "gamma": 119.52}, "sites": [["Zr", "1a", 0, 0, 0], ["Zr", "1a", 0.0063, 0.0075, 0.6221], ["Zr", "1a", 0.6757, 0.3316, 0.4868], ["Cr", "1a", 0.1611, 0.8401, 0.2996], ["Cr", "1a", 0.1798, 0.3213, 0.3075], ["Cr", "1a", 0.3311, 0.6646, 0.55], ["Cr", "1a", 0.3325, 0.6495, 0.0681], ["Cr", "1a", 0.5114, 0.0162, 0.8122], ["Cr", "1a", 0.527, 0.5291, 0.8114], ["Cr", "1a", 0.6819, 0.8195, 0.3085], ["Cr", "1a", 0.9926, 0.5059, 0.8134], ["Al", "1a", 0.6718, 0.3412, 0.118]], "relaxed_in": "r²SCAN", "starting_structure": "a guess, made by putting other elements into another crystal's structure, and relaxing or resizing it with learned potentials"}, "ground_state": {"method": "r²SCAN", "program": "dft", "energy_above_hull_meV_per_atom": 222}, "notes_on_the_results": {"notes": ["By their coarse meshes of k-points, the list's energies can be several meV off.", "The crystal's relaxation began in space group P3m1 with 12 atoms in the primitive cell, and didn't keep that symmetry.", "Spins are opposed in all of the Cr1–Cr7 pairs at 2.44 Å and in all of the Cr1–Cr2 pairs at 2.48 Å.", "This is the lowest state found from 67 collinear starts. The list's distances and energies, per Cr, are from rougher runs with fewer k-points, on one structure from earlier in the search, far from the final one. With the two compared states relaxed and with the full k-points, this state lies 111 meV per Cr below the state that parallel spins led to. Some spins of a parallel start turned over by themselves, so there is no relaxed parallel state to compare with. The list leaves out further states, from −201 up.", "By our own fit to the orders' energies, the couplings compete. So a non-collinear order, which this search leaves out, is likely to be lower."]}}